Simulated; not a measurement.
{"formula": "CsRb2NpBr6", "space_group": "P2_1/c", "property": "relaxed structure and formation energy", "method": {"name": "r²SCAN+U (U = 1 eV on Np)", "program": "dft", "known_error": "On 18 oxides and halides of Np and Pu in our tests, each left out of the fit of its elements' energies, it missed measured formation enthalpies by 0.04 eV per atom on average, but, partly against estimated enthalpies, it put some halides 0.05 to 0.27 too low."}, "notes": ["A learned potential took the relaxation's first steps, and DFT finished it. No distortion of lower symmetry was looked for, except any that an order of spins or orbitals brings, so the crystal may be unstable against one.", "The values with spin–orbit coupling rest on a further run, with no atom moved and the spins started along c. All the others leave it out.", "The hull is built from a list of measured and predicted phases of these elements, in the same method. Most of those were relaxed by a learned potential and then loosely by DFT, which in a few left the potential's cell as it was.", "The energies of the metals with a U, and of O₂, F₂ and Cl₂, each have a shift that is fitted to measured formation enthalpies.", "In our tests on halides, partly against estimated enthalpies, the method favoured trivalent Np too much, by up to 0.25 eV per atom, which bears on the energy above the hull.", "A label such as Br1 counts that element's sites, in the structure's order.", "The formation energy is relative to bcc Cs, bcc Rb, Np's fitted energy and solid Br₂.", "Our list of phases has no other structure of this formula, so none was compared.", "The moments on neptunium are the spins alone, without the orbital moment, which opposes the spin and is usually as large or larger. The real moments on neptunium, and their order, may be quite different, or they may vanish.", "Neptunium has no stable isotope, so this crystal is radioactive.", "The formation energy isn't corrected for spin–orbit coupling.", "In our tests on NpO₂ and PuO₂, the gap in r²SCAN+U was 0.9 to 1.4 eV too narrow (against the measured gaps in McCleskey et al., J. Appl. Phys. 113, 013515, 2013).", "r²SCAN+U can choose the wrong magnetic order, or give one to a crystal that really has none."], "caution": "Some of these results are doubtful; see the notes after them.", "values": {"formation_energy_eV_per_atom": -2.011, "energy_above_hull_meV_per_atom": 28, "band_gap_eV": 2.86, "gap_is_direct": true, "least_direct_gap_eV": 2.86, "density_g_per_cm3": 3.97, "volume_Å3_per_atom": 42.66, "magnetic_order": "ferromagnetic", "kind_of_order_is_decided_in_this_method": false, "net_moment_μB_per_formula_unit": 4.0, "band_gap_with_spin_orbit_eV": 2.78, "dimensions_of_bonding": 3, "is_polar": false, "nearest_neighbours_Å": {"Np–Br": 2.9, "Rb–Br": 3.44, "Cs–Br": 3.49}, "neighbours": {"Cs": "6 Br (2 at 3.49, 2 at 3.58 and 2 at 3.66 Å) [CsBr₆ octahedron, angles 77 to 103°]", "Rb": "7 Br at 3.44 to 3.87 Å", "Np": "6 Br (2 at 2.90, 2 at 2.91 and 2 at 2.93 Å) [NpBr₆ octahedron]", "Br1": "1 Np at 2.91 Å, 2 Rb at 3.44 Å and 1 Cs at 3.58 Å", "Br2": "1 Np at 2.90 Å, 3 Rb (1 at 3.46, 1 at 3.86 and 1 at 3.87 Å) and 1 Cs at 3.49 Å", "Br3": "1 Np at 2.93 Å, 2 Rb at 3.54 and 3.60 Å and 1 Cs at 3.66 Å"}, "lowest_mixture_of_other_formulas": [{"formula": "Rb2NpBr5", "space_group": "Pnma", "share_of_atoms": 0.533, "formation_energy_eV_per_atom": -2.038, "structure_is_by_analogy": true}, {"formula": "Cs3NpBr6", "space_group": "P2_1/c", "share_of_atoms": 0.333, "formation_energy_eV_per_atom": -2.063, "structure_is_by_analogy": true}, {"formula": "RbBr", "space_group": "Fm-3m", "share_of_atoms": 0.133, "formation_energy_eV_per_atom": -1.989, "structure_is_from": "the Materials Project"}], "energy_above_that_mixture_meV_per_atom": 28}, "structure": {"cell": {"a": 8.17, "b": 9.014, "c": 14.645, "beta": 127.72}, "sites": [["Cs", "2a", 0, 0, 0], ["Rb", "4e", 0.2682, 0.0782, 0.736], ["Np", "2d", 0.5, 0, 0.5], ["Br", "4e", 0.1247, 0.0837, 0.2751], ["Br", "4e", 0.2649, 0.6678, 0.0531], ["Br", "4e", 0.4432, 0.2336, 0.0928]], "relaxed_in": "r²SCAN+U (U = 1 eV on Np)", "before_relaxation": {"source": "a calculated one from the Alexandria database", "space_group": "P2_1/c", "cell": {"a": 8.312, "b": 8.893, "c": 14.549, "beta": 124.36}, "sites": [["Cs", "2a", 0, 0, 0], ["Rb", "4e", 0.2817, 0.0777, 0.7505], ["Np", "2d", 0.5, 0, 0.5], ["Br", "4e", 0.1429, 0.0645, 0.2837], ["Br", "4e", 0.2941, 0.6755, 0.0699], ["Br", "4e", 0.4243, 0.2269, 0.0804]]}}, "notes_on_the_results": {"notes": ["The magnetic order is undecided, since the lowest states are too close to rank with confidence. The spins lie 8.2 Å or more apart and hardly couple, so they would be paramagnetic at all but the lowest temperatures.", "Occupations of the f shells' natural orbitals, out of 1 for each spin, with U = 1 eV on Np: Np, majority 1.00 × 4, 0.04, 0.03, 0.01 and minority 0.04, 0.03 × 2, 0.01 × 3, 0.00. These 5f orbitals are found without spin–orbit coupling, which would mix them, so the real states are combinations of them.", "The electrons with a U may settle in several states, and this is the lowest that a search found in this cell.", "The band gap is direct, at Γ. Both edges of the gap belong to the majority spin. The conduction bands are as low at the zone-boundary point k = (0.5, 0, −1), to within 0.01 eV. Here k is in the reciprocal axes of the conventional cell."]}, "run_times": {"relaxation_and_ground_state": ["The learned potential PET-OMat, first guess at the structure, which DFT may not use (20 atoms): 9 s on 4 vCPUs (Intel Xeon).", "r²SCAN+U single point, 5 runs (20 atoms, spin-polarised): from 52 s (12 k-points) to 91 s (12 k-points, light settings) on 4 vCPUs, summing to 6.1 min.", "r²SCAN+U single point, 8 runs (spin-polarised, light settings): from 17 s (20 atoms, 18 k-points) to 43 s (40 atoms, 8 k-points) on 16 vCPUs, summing to 3.6 min.", "r²SCAN+U search for the lowest filling of the orbitals, 2 runs (20 atoms, 4 k-points, spin-polarised, light settings): 98 s to 1.9 min each on 4 vCPUs.", "r²SCAN+U relaxation, 4 runs (20 atoms, spin-polarised): from 2.6 min (12 k-points, 2 steps) to 13 min (12 k-points, 22 steps) on 16 vCPUs (Intel Xeon), summing to 26 min.", "r²SCAN+U single point with band energies, 3 runs (20 atoms, spin-polarised): from 32 s (8 k-points, bands at 15 k-points) to 2.9 min (54 k-points, bands at 57 k-points) on 16 vCPUs (Intel Xeon), summing to 4.9 min.", "r²SCAN+U+SOC single point with band energies (20 atoms, 8 k-points, bands at 15 k-points): 16 min on 16 vCPUs (Intel Xeon).", "Together these used 14 vCPU-hours."]}}